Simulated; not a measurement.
{"formula": "OsB2", "space_group": "Pmmn", "property": "electric field gradients and quadrupole couplings", "method": {"name": "r²SCAN", "program": "our DFT code", "known_error": "These runs use's own PAW data, which differ from the ground state's."}, "notes": ["The gradients are for atoms at rest. Vzz is the tensor's principal value of largest size. A coupling is the size of eQVzz/h, for the isotope's tabulated quadrupole moment Q (Stone, IAEA, INDC(NDS)-0833, 2021).", "Spin–orbit coupling is left out, which can move the gradients at and beside Os. In our tests it moved some heavy elements' by next to nothing, and Bi's in Bi₂Se₃ by over half.", "We haven't compared a gradient at Os with measurement, so the known error doesn't cover it."], "caution": "Some of these results are doubtful; see the notes after them.", "structure": {"origin_choice": 2, "cell": {"a": 2.876, "b": 4.683, "c": 4.075}, "sites": [["Os", "2a", 0.25, 0.25, 0.1561], ["B", "4e", 0.25, 0.0557, 0.6388]], "relaxed_in": "r²SCAN", "starting_structure": "a measured one from the Crystallography Open Database"}, "values": {"sites": {"Os": {"Vzz_1e21_V_per_m2": -9.1, "asymmetry": 0.94, "Vzz_axis": "along c", "isotope": "189Os", "quadrupole_coupling_size_MHz": 189, "highest_NQR_line_MHz": 108}, "B": {"Vzz_1e21_V_per_m2": -0.6, "asymmetry": 0.8, "isotope": "11B", "quadrupole_coupling_size_MHz": 0.591, "highest_NQR_line_MHz": 0.326}}}, "ground_state": {"method": "r²SCAN", "program": "our DFT code", "energy_above_hull_meV_per_atom": 0, "magnetic_order": "none"}, "notes_on_the_results": {"notes": ["By Löwdin's projections in our DFT code, Os's d orbitals hold 6.80 electrons, and dxy + dx²−y² − (dxz + dyz)/2 − dz² is +0.24, with z along the axis of Vzz. These counts move charge from anions to cations, so they compare only between sites with like neighbours, and to about 0.03 electron. A positive imbalance makes Vzz more positive, but uneven p orbitals, which aren't counted, often outweigh it.", "At B, a coarser mesh of k-points may change the gradient by up to a quarter, or by 0.04 × 10²¹ V/m² where it is small.", "Where the asymmetry is near 1, Vzz's sign and axis say little.", "The remaining notes are on the crystal's structure and ground state.", "Only estimates put some other structures of this formula higher, so one may still be lower. They rest partly on a stored DFT result in VASP's r²SCAN, shifted by a fit to the scale of our DFT code's r²SCAN, and partly on a structure that a learned potential relaxed, and DFT didn't."]}, "run_times": {"this_property": ["Our DFT code, r²SCAN single point with electric field gradients (6 atoms, 6,720 k-points): 29 s on 4 vCPUs (Intel Xeon).", "Our DFT code, r²SCAN single point with electric field gradients on a coarser k-mesh as a check (6 atoms, 3,300 k-points): 16 s on 4 vCPUs (Intel Xeon).", "Our DFT code, r²SCAN single point (6 atoms, 1,584 k-points): 10 s on 4 vCPUs (AMD EPYC).", "Together these used 3.7 vCPU-minutes."]}}